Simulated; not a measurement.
{"property": "formation energy and charge levels of a defect in a 2D semiconductor or insulator", "host": "monolayer PdS₂ (pentagonal)", "formula": "PdS2", "defect": "I on a site of S", "symbol": "I_S", "series": ["Atoms on a site of S, in monolayer PdS₂, with what is put in changing", "Monolayers with I on the site of an anion, with the host changing"], "method": "Plane-wave PAW DFT in our DFT code, on a free-standing monolayer that repeats only in its plane, with no symmetry and no vibrations. r²SCAN+rVV10 made 75 rough relaxations in a cell of 48 sites at one k-point, from different sites, remade bonds, random moves and net spins, and from the lowest neutral shapes among 120 relaxations in a learned potential. The search had no starts from the learned potential PET-MAD. In 3,051 other cases its starts gave a neutral form over 0.1 eV (4% of a typical gap) below the other first starts' in 1.0%, and such a form of another defect in 2.4%. That test covered only neutral states. r²SCAN+rVV10 relaxed the lowest few at each charge in the main cell of 72 sites at Γ, and HSE06, which has no dispersion here, relaxed the lowest few of those, and each charge's shape at the next. r²SCAN+rVV10 also tried HSE06's lowest. rev-vdW-DF2 relaxed only r²SCAN+rVV10's lowest, or failing that HSE06's. Each of these three functionals has its own lattice, which is held. Forces were brought under 0.025 eV/Å. The charges from −2 to +2 were tried. The screened hybrid is a single point on HSE06's structure. It is r²SCAN with a share of exact exchange that follows the sheet's calculated screening, from 7% at short range to 100% at long range. Spin–orbit coupling is only in the values that name it, which are single points with any moment along the normal. Each listed charge's lowest state in the main cell was tested by our DFT code's search for lower electronic states. A charged cell is corrected to a lone defect by our own form of the dielectric-slab correction (after Komsa and others, Phys. Rev. X 4, 031044), with r²SCAN+rVV10's static polarisabilities and the far atoms' potentials.", "lab_check_and_known_error": "This kind missed its lab check for levels, sites and ionisation energies, and passed it for the type of doping. The levels were measured by tunnelling in Mo and W dichalcogenides on substrates, while these sheets are free, and are themselves uncertain by 0.1 to 0.35 eV. With spin–orbit shifts added, HSE06's one-electron levels missed 21 measured depths by 0.30 eV on average (14% of the gap, against a mark of 10%), mostly by being shallower, and ordered 87% of clearly different pairs rightly. Its charge transition levels missed 12 by 0.29 eV (15%), the screened hybrid's by 0.27 (14%), and both ordered only 55% rightly. HSE06 had the measured type of doping in 24 of 26 cases, and the site, shape or spin in 10 of 14, some of them measured on thicker crystals, and two hosts' ionisation energies missed by 3% on average. Before doubtful measurements were set aside those were 25 of 29, 10 of 15 and, for three hosts, 6%. No formation energy was checked against a measurement. In r²SCAN+rVV10, and mostly in Mo and W dichalcogenides, a cell about twice as large moved formation energies and levels by 0.02 eV on average (under 1% of the mean energy or gap), though a shallow carrier's can move by 0.2. In that functional VASP repeated 49 formation energies to 0.02 eV on average (0.7% of their mean size), and 99 levels to under 0.01 eV (0.3% of the gap). In 59 cases from across this kind, a search with three times the starts found an HSE06 state that was over 0.1 eV lower (4% of a typical gap) at 10 of 195 charges, by up to 0.85 eV, though at none in a Mo or W dichalcogenide.", "definitions": "A defect counts as named while its guests stay near their sites and no other atom leaves its own by most of a bond. Other defects of the same atoms, such as swaps, weren't searched in full. Charge transition levels are thermodynamic, between the lowest shapes and spins found at each charge, and include the weakly screened energy of charging a sheet in vacuum. Of the band gaps, only the screened hybrid's and G₀W₀'s have that energy too, so a level just beyond another method's edge (a negative depth) can be inside a free sheet's gap. The screened hybrid's depths can be a few tenths of an eV too large, as its gap is mostly wider than G₀W₀'s and lacks spin–orbit coupling. A substrate or a dielectric would narrow the gap, and make donors and acceptors shallower. A carrier spreads over the cell if its mean weight on the outer half of the atoms is over 60% of that on all. A charge that is only such a carrier isn't counted, and a method that doesn't hold a charge has no value for its levels. A defect that is positive at mid-gap acts as a donor, and one that is negative as an acceptor, while a neutral one may still be a deep trap. There two charges are given where a level lies within 0.1 eV, and a neutral defect's spread carrier counts as given up. The screening length is 2π times the in-plane polarisability. One-electron levels are Kohn–Sham eigenvalues above that method's valence band, aligned by the far atoms with no charge correction. They're among the ten bands on either side of the last filled one, less those that spread over the cell. Without spin or spin–orbit coupling each holds two electrons. HSE06's solid reservoirs have r²SCAN+rVV10's cells, which are scaled to its own minimum unless they hold layers, chains or molecules. In a limit that is rich in one of the host's elements, the monolayer sets the other's, and no further compound is considered. A method in which the monolayer is unstable against its elements has no such limits. Heights count from the bent sheet, and nearest atoms are in Å from the defect's middle, with z along the normal. Moments are Hirshfeld's. A small v is a vacancy.", "notes": ["HSE06 suits metals poorly, so its formation energies that rest on metallic Pd are less sure, though the levels don't rest on that. In HSE06, r²SCAN+rVV10 and rev-vdW-DF2 that metal has a cohesion of about 3.0, 4.4 and 4.0 eV an atom.", "At the charge +2, r²SCAN+rVV10 didn't hold a further hole at the defect.", "In r²SCAN+rVV10 the level to the charge -2 lies well inside the conduction band, and isn't listed."], "host_values": {"lattice_constants_Å": {"HSE06": [5.427, 5.524], "r²SCAN+rVV10": [5.407, 5.526], "rev-vdW-DF2": [5.435, 5.551]}, "bonds_in_HSE06_Å": {"S–S": [2.08], "Pd–S": [2.31, 2.32]}, "band_gap_eV": {"HSE06": 2.19, "screened hybrid": 2.76, "r²SCAN+rVV10": 1.44, "rev-vdW-DF2": 1.3, "r²SCAN+rVV10 with spin–orbit coupling": 1.41, "G₀W₀ from r²SCAN, on HSE06's structure": 2.49}, "valence_band_from_the_vacuum_eV": {"HSE06": -6.2, "screened hybrid": -6.53, "r²SCAN+rVV10": -5.75, "rev-vdW-DF2": -5.78, "r²SCAN+rVV10 with spin–orbit coupling": -5.75}, "static_screening_length_in_r²SCAN+rVV10_Å": 24.8, "formation_energy_eV_per_formula_unit": {"HSE06": -1.29, "r²SCAN+rVV10": -0.65, "rev-vdW-DF2": -0.58}}, "formation_energy_when_neutral_eV": {"from solid I (Cmce) and α-S": {"HSE06": 1.25, "r²SCAN+rVV10": 1.17, "rev-vdW-DF2": 1.16}, "on the two limits": "They are lower bounds, since a guest's own compounds with the host's elements may form first, which can raise them by several eV.", "S-rich, with I from solid I (Cmce)": {"HSE06": 1.25, "r²SCAN+rVV10": 1.17, "rev-vdW-DF2": 1.16}, "Pd-rich, with I from solid I (Cmce)": {"HSE06": 0.6, "r²SCAN+rVV10": 0.85, "rev-vdW-DF2": 0.87}}, "charge_with_the_Fermi_level_at_mid_gap": {"HSE06": "0", "screened hybrid": "0", "r²SCAN+rVV10": "0", "rev-vdW-DF2": "0"}, "charges_stable_within_the_gap": {"HSE06": [1, 0, -1], "screened hybrid": [1, 0, -1]}, "charge_transition_levels": [{"transition": "(+1/0)", "from_the_vacuum_eV": {"HSE06": -6.05, "screened hybrid": -6.15, "r²SCAN+rVV10": -6.09, "rev-vdW-DF2": -6.08, "r²SCAN+rVV10 with spin–orbit coupling": -6.09}, "above_the_valence_band_eV": {"HSE06": 0.16, "screened hybrid": 0.38, "r²SCAN+rVV10": -0.34, "rev-vdW-DF2": -0.3, "r²SCAN+rVV10 with spin–orbit coupling": -0.34}, "below_the_conduction_band_eV": {"HSE06": 2.03, "screened hybrid": 2.38, "r²SCAN+rVV10": 1.77, "rev-vdW-DF2": 1.6, "r²SCAN+rVV10 with spin–orbit coupling": 1.76}}, {"transition": "(0/-1)", "from_the_vacuum_eV": {"HSE06": -4.4, "screened hybrid": -4.45, "r²SCAN+rVV10": -4.43, "rev-vdW-DF2": -4.59, "r²SCAN+rVV10 with spin–orbit coupling": -4.43}, "above_the_valence_band_eV": {"HSE06": 1.8, "screened hybrid": 2.08, "r²SCAN+rVV10": 1.32, "rev-vdW-DF2": 1.19, "r²SCAN+rVV10 with spin–orbit coupling": 1.31}, "below_the_conduction_band_eV": {"HSE06": 0.38, "screened hybrid": 0.67, "r²SCAN+rVV10": 0.12, "rev-vdW-DF2": 0.11, "r²SCAN+rVV10 with spin–orbit coupling": 0.1}}], "agreement_of_the_methods": "HSE06, r²SCAN+rVV10 and rev-vdW-DF2 agree on the sign of the formation energy from the elements, and span 0.09 eV, or 7% of the largest. HSE06, screened hybrid, r²SCAN+rVV10 and rev-vdW-DF2 agree on its charge at mid-gap. From the vacuum, the 4 functionals' (+1/0) levels span 0.10 eV, or 5% of HSE06's gap. From the vacuum, the 4 functionals' (0/-1) levels span 0.19 eV, or 9% of HSE06's gap.", "states": [{"charge": 1, "method": "HSE06", "net_spin_μB": 0, "structure": "One I lies 0.58 Å outwards and 0.11 Å sideways from a site of S, with 1 S at 2.41 Å and 2 Pd at 2.59 Å. The sheet bends by 0.3 Å across the cell.", "Bader_charges_e": ["I +0.35"], "one_electron_levels_in_the_gap_eV": {"HSE06": ["1.45: empty, 47% on S, 34% on I, 19% on Pd", "1.85: empty, 46% on S, 44% on Pd, 9% on I", "2.02: empty, 48% on S, 42% on Pd, 10% on I"], "r²SCAN+rVV10 with spin–orbit coupling": ["0.59 (×2): empty", "1.13 (×2): empty", "1.28 (×2): empty"]}, "charge_correction_eV": 0.77, "nearest_atoms": ["I 0.00 0.00 1.48", "S -1.05 1.22 -0.31", "Pd 2.32 0.62 0.48", "Pd -0.49 -2.30 0.41", "S 2.77 -1.57 -0.22", "S -2.59 -1.62 -0.36", "S 1.70 -2.90 0.99", "S 1.74 2.84 0.89", "Pd -3.21 0.57 0.18", "Pd -0.46 3.37 0.20"]}, {"charge": 0, "method": "HSE06", "net_spin_μB": 1, "structure": "One I lies 0.98 Å outwards and 0.06 Å sideways from a site of S, with 2 Pd at 2.62 Å. From it, that site's other neighbours are 1 S at 3.05 Å. The sheet bends by 0.3 Å across the cell.", "largest_moments_μB": ["S 0.64", "I 0.21", "Pd 0.06", "Pd 0.05"], "Bader_charges_e": ["I -0.05"], "one_electron_levels_in_the_gap_eV": {"HSE06": ["2.15: up, empty, 48% on Pd, 46% on S, 7% on I", "1.67: down, empty, 64% on S, 19% on I, 18% on Pd", "2.17: down, empty, 47% on Pd, 46% on S, 7% on I"], "r²SCAN+rVV10 with spin–orbit coupling": ["0.87: empty", "1.38 (×2): empty"]}, "nearest_atoms": ["I 0.00 0.00 1.85", "S -1.22 1.31 -0.62", "Pd 2.14 0.68 0.47", "Pd -0.58 -2.20 0.55", "S -2.65 -1.51 -0.29", "S 2.61 -1.51 -0.15", "S 1.50 2.88 0.79", "S 1.59 -2.84 1.09", "Pd -3.30 0.68 0.10", "Pd -0.64 3.43 -0.02"]}, {"charge": -1, "method": "HSE06", "net_spin_μB": 0, "structure": "One I lies 1.20 Å outwards and 0.17 Å sideways from a site of S, with 2 Pd at 2.65 Å. From it, that site's other neighbours are 1 S at 3.57 Å. The sheet bends by 0.4 Å across the cell.", "Bader_charges_e": ["I -0.15"], "one_electron_levels_in_the_gap_eV": {"HSE06": ["0.14: filled, 70% on S, 30% on Pd", "0.22: filled, 62% on S, 35% on Pd", "1.05: filled, 74% on S, 19% on Pd, 7% on I"], "r²SCAN+rVV10 with spin–orbit coupling": ["0.09 (×2): filled", "0.15 (×2): filled", "0.89 (×2): filled"]}, "charge_correction_eV": 0.77, "nearest_atoms": ["I 0.07 -0.04 2.05", "Pd 2.09 0.66 0.49", "Pd -0.58 -2.18 0.64", "S -1.35 1.34 -0.91", "S -2.60 -1.46 -0.25", "S 1.39 2.84 0.74", "S 2.58 -1.53 -0.10", "S 1.59 -2.86 1.17", "Pd -3.34 0.70 0.06", "Pd -0.70 3.43 -0.15"]}], "lowest_neutral_shapes_of_the_search": [{"method": "r²SCAN+rVV10, roughly, in the small cell", "above_the_lowest_eV": 0.0, "net_spin_μB": 1, "structure": "One I lies 1.02 Å outwards and 0.06 Å sideways from a site of S, with 2 Pd at 2.64 and 2.66 Å. From it, that site's other neighbours are 1 S at 3.10 Å. The sheet bends by 0.3 Å across the cell."}, {"method": "r²SCAN+rVV10, roughly, in the small cell", "above_the_lowest_eV": 1.08, "net_spin_μB": 1, "structure": "One Pd lies 0.22 Å inwards and 0.95 Å sideways from a site of S, with 3 S at 2.29, 2.39 and 2.55 Å, 1 I at 2.65 Å and 2 Pd at 3.10 and 3.16 Å. One I lies 1.84 Å outwards and 0.71 Å sideways from a site of S, with 2 Pd at 2.65 and 2.69 Å. A site of Pd is empty, and around it S–S is 3.21 and 3.31 Å, against 3.19 and 3.37 Å in the perfect sheet. Those two sites are 2.31 Å apart. The sheet bends by 0.4 Å across the cell."}], "run_times": ["r²SCAN+rVV10 single point in our DFT code (48 atoms): 17 s on 4 vCPUs (AMD EPYC).", "r²SCAN+rVV10 rough relaxations of the search, up to eight in turn, in our DFT code, 19 runs (48 atoms): 74 to 1,070 s each on 4 vCPUs (AMD EPYC 9755).", "relaxations with a learned potential, and not DFT (48 atoms): 5 s on one shared H100.", "r²SCAN+rVV10 single point in our DFT code, 5 runs (72 atoms): 18 to 133 s each on 16 vCPUs (AMD EPYC, AMD EPYC 9755, Intel Xeon 6975P-C).", "r²SCAN+rVV10 relaxation in our DFT code, 8 runs (72 atoms): 70 to 252 s each on 16 vCPUs (AMD EPYC 9755, Intel Xeon 6975P-C).", "HSE06 single point in our DFT code (72 atoms): 10 s on one H200.", "HSE06 relaxation in our DFT code, 7 runs (72 atoms): 12 to 27 s each on one H100.", "HSE06 search for a lower electronic state in our DFT code, 3 runs (72 atoms): 22 to 37 s each on one H100.", "r²SCAN+rVV10 search for a lower electronic state in our DFT code, 3 runs (72 atoms): 189 to 225 s each on 16 vCPUs (AMD EPYC 9755).", "screened hybrid single point in our DFT code (72 atoms): 20 s on one H100.", "screened hybrid single point with a search for a lower electronic state in our DFT code, 3 runs (72 atoms): 31 to 52 s each on one H100.", "rev-vdW-DF2 single point in our DFT code (72 atoms): 16 s on 16 vCPUs (AMD EPYC).", "rev-vdW-DF2 relaxation with a search for a lower electronic state in our DFT code, 3 runs (72 atoms): 68 to 180 s each on 16 vCPUs (AMD EPYC 9755).", "r²SCAN+rVV10 spin–orbit single point in our DFT code (72 atoms): 13 s on one H100.", "r²SCAN+rVV10 spin–orbit single point with a search for a lower electronic state in our DFT code, 3 runs (72 atoms): 13 to 20 s each on one H100."]}